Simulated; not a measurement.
{"formula": "Ca5SiO4(AsO4)2", "space_group": "P2_12_12_1", "property": "electric field gradients and quadrupole couplings", "method": {"name": "r²SCAN", "program": "dft", "known_error": "In our tests on 74 crystals, 83 quadrupole couplings of various elements lay typically 10% from the measured ones, and within 25% four times in five, though small ones can be far off."}, "notes": ["The gradients are for atoms at rest. Vzz is the tensor's principal value of largest size. A coupling is the size of eQVzz/h, for the isotope's tabulated quadrupole moment Q (Stone, IAEA, INDC(NDS)-0833, 2021). A site's number counts its element's sites in the structure's order.", "The remaining notes are on the crystal's structure and ground state.", "The gap in r²SCAN is typically 20 to 30% too narrow, by our tests."], "caution": "Some of these results are doubtful; see the notes after them.", "structure": {"cell": {"a": 6.807, "b": 10.293, "c": 15.708}, "sites": [["Ca", "4a", 0.0765, 0.1568, 0.3573], ["Ca", "4a", 0.0949, 0.172, 0.6485], ["Ca", "4a", 0.1129, 0.5683, 0.3373], ["Ca", "4a", 0.1225, 0.5646, 0.6557], ["Ca", "4a", 0.2044, 0.191, 0.9955], ["Si", "4a", 0.1006, 0.8647, 0.3229], ["As", "4a", 0.1049, 0.8739, 0.6788], ["As", "4a", 0.2232, 0.5788, 0.9957], ["O", "4a", 0.0235, 0.0916, 0.506], ["O", "4a", 0.0205, 0.7723, 0.4007], ["O", "4a", 0.0346, 0.7763, 0.5979], ["O", "4a", 0.0622, 0.4729, 0.2054], ["O", "4a", 0.069, 0.4831, 0.7941], ["O", "4a", 0.1567, 0.765, 0.2451], ["O", "4a", 0.1595, 0.7738, 0.7604], ["O", "4a", 0.1841, 0.5745, 0.4971], ["O", "4a", 0.1883, 0.3525, 0.4067], ["O", "4a", 0.2057, 0.3571, 0.5901], ["O", "4a", 0.2138, 0.0513, 0.8612], ["O", "4a", 0.2132, 0.0327, 0.1393]], "relaxed_in": "r²SCAN", "starting_structure": "a guess, made by putting other elements into another crystal's structure, and relaxing or resizing it with learned potentials"}, "values": {"sites": {"Ca1": {"Vzz_1e21_V_per_m2": -3.83, "asymmetry": 0.42, "isotope": "43Ca", "quadrupole_coupling_size_MHz": 3.78, "highest_NQR_line_MHz": 0.794}, "Ca2": {"Vzz_1e21_V_per_m2": -2.92, "asymmetry": 0.94, "isotope": "43Ca", "quadrupole_coupling_size_MHz": 2.89, "highest_NQR_line_MHz": 0.56}, "Ca3": {"Vzz_1e21_V_per_m2": -3.23, "asymmetry": 0.42, "isotope": "43Ca", "quadrupole_coupling_size_MHz": 3.19, "highest_NQR_line_MHz": 0.67}, "Ca4": {"Vzz_1e21_V_per_m2": -4.42, "asymmetry": 0.45, "isotope": "43Ca", "quadrupole_coupling_size_MHz": 4.36, "highest_NQR_line_MHz": 0.915}, "Ca5": {"Vzz_1e21_V_per_m2": 3.33, "asymmetry": 0.64, "isotope": "43Ca", "quadrupole_coupling_size_MHz": 3.29, "highest_NQR_line_MHz": 0.674}, "Si": {"Vzz_1e21_V_per_m2": 1.1, "asymmetry": 0.97}, "As1": {"Vzz_1e21_V_per_m2": -3.45, "asymmetry": 0.83, "Vzz_axis": "at 26° to its shortest bond (to O)", "isotope": "75As", "quadrupole_coupling_size_MHz": 25.9, "highest_NQR_line_MHz": 14.4}, "As2": {"Vzz_1e21_V_per_m2": 3.9, "asymmetry": 0.34, "Vzz_axis": "at 72° to its shortest bond (to O)", "isotope": "75As", "quadrupole_coupling_size_MHz": 29.4, "highest_NQR_line_MHz": 15.0}, "O1": {"Vzz_1e21_V_per_m2": 12.3, "asymmetry": 0.04, "isotope": "17O", "quadrupole_coupling_size_MHz": 7.6, "highest_NQR_line_MHz": 2.28}, "O2": {"Vzz_1e21_V_per_m2": 3.67, "asymmetry": 0.52, "isotope": "17O", "quadrupole_coupling_size_MHz": 2.27, "highest_NQR_line_MHz": 0.652}, "O3": {"Vzz_1e21_V_per_m2": 11.6, "asymmetry": 0.16, "isotope": "17O", "quadrupole_coupling_size_MHz": 7.2, "highest_NQR_line_MHz": 2.15}, "O4": {"Vzz_1e21_V_per_m2": 3.89, "asymmetry": 0.26, "isotope": "17O", "quadrupole_coupling_size_MHz": 2.41, "highest_NQR_line_MHz": 0.713}, "O5": {"Vzz_1e21_V_per_m2": 11.6, "asymmetry": 0.1, "isotope": "17O", "quadrupole_coupling_size_MHz": 7.17, "highest_NQR_line_MHz": 2.15}, "O6": {"Vzz_1e21_V_per_m2": 3.66, "asymmetry": 0.23, "isotope": "17O", "quadrupole_coupling_size_MHz": 2.26, "highest_NQR_line_MHz": 0.672}, "O7": {"Vzz_1e21_V_per_m2": 12.1, "asymmetry": 0.14, "isotope": "17O", "quadrupole_coupling_size_MHz": 7.5, "highest_NQR_line_MHz": 2.24}, "O8": {"Vzz_1e21_V_per_m2": 11.6, "asymmetry": 0.06, "isotope": "17O", "quadrupole_coupling_size_MHz": 7.2, "highest_NQR_line_MHz": 2.16}, "O9": {"Vzz_1e21_V_per_m2": 11.7, "asymmetry": 0.06, "isotope": "17O", "quadrupole_coupling_size_MHz": 7.23, "highest_NQR_line_MHz": 2.17}, "O10": {"Vzz_1e21_V_per_m2": 11.2, "asymmetry": 0.04, "isotope": "17O", "quadrupole_coupling_size_MHz": 6.92, "highest_NQR_line_MHz": 2.07}, "O11": {"Vzz_1e21_V_per_m2": 3.97, "asymmetry": 0.2, "isotope": "17O", "quadrupole_coupling_size_MHz": 2.45, "highest_NQR_line_MHz": 0.731}, "O12": {"Vzz_1e21_V_per_m2": 12.3, "asymmetry": 0.03, "isotope": "17O", "quadrupole_coupling_size_MHz": 7.63, "highest_NQR_line_MHz": 2.29}}}, "ground_state": {"method": "r²SCAN", "program": "dft", "energy_above_hull_meV_per_atom": 0, "magnetic_order": "none"}, "notes_on_the_results": {"notes": ["By Löwdin's projections, As1's p orbital along the axis of Vzz holds 0.67 electrons, and the two across it 0.68 each on average; As2's p orbital along the axis of Vzz holds 0.68 electrons, and the two across it 0.68 each on average. These counts move charge from anions to cations, so they compare only between sites with like neighbours, and to about 0.03 electron. In our tests an imbalance of under 0.2 electron followed the gradient poorly.", "Where the asymmetry is near 1, Vzz's sign and axis say little."]}, "run_times": {"this_property": ["r²SCAN single point with electric field gradients (80 atoms, 36 k-points): 93 s on 16 vCPUs (Intel Xeon).", "r²SCAN single point (80 atoms, 36 k-points): 2.2 min on 16 vCPUs (Intel Xeon).", "Together these used 61 vCPU-minutes."]}}